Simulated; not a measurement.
{"formula": "RbF3", "space_group": "P2_12_12_1", "property": "Bader charges", "method": {"name": "r²SCAN, with Bader's analysis of the density", "program": "our DFT code", "known_error": "In our tests on over 100 crystals, our DFT code's and VASP's mean charges of an element differed by 0.01 e in the median, and by about 0.3 e at most, in perchlorates, where our DFT code's match a calculation with all the electrons."}, "notes": ["Sites are numbered by element in the order of the structure's list, and are given only where an element's atoms differ by 0.05 e or more.", "A Bader charge is not an oxidation state: in a salt it's usually smaller, and in an alloy it also counts how the atoms share the space.", "Our own script averages the atoms' charges, and gives any maximum of the density on a bond between two like atoms of a non-metal or metalloid to those atoms.", "The remaining notes are on the crystal's structure and ground state.", "DFT overbinds the F₃⁻ ion. In our test of the free ion, F⁻ and F₂ bind by 1.03 eV in CCSD(T), but by 1.76 in r²SCAN and 1.24 in HSE06. So a crystal that holds it can seem more stable than it is, by about that difference for each ion. In our tests on three salts of Br₃⁻ and I₃⁻, which are measured from the solid halogens, r²SCAN and HSE06 differed by under 0.1 eV, against 0.6 to 0.7 for those of F₃⁻.", "The gap of a halide in r²SCAN is typically 25 to 35% too narrow, by our tests."], "values": {"mean_charges_e": {"Rb": 0.93, "F": -0.31}, "charges_of_unlike_sites_e": {"F1": -0.44, "F2": -0.39, "F3": -0.11}, "mean_basin_volumes_Å3": {"Rb": 25.4, "F": 15.4}}, "structure": {"cell": {"a": 4.354, "b": 6.979, "c": 9.505}, "sites": [["Rb", "4a", 0.0773, -0.0115, 0.1277], ["F", "4a", 0.0556, 0.5812, 0.0696], ["F", "4a", 0.0587, 0.2556, 0.804], ["F", "4a", 0.1919, 0.591, 0.6329]], "relaxed_in": "r²SCAN", "starting_structure": "a calculated one from the Materials Project"}, "ground_state": {"method": "r²SCAN", "program": "our DFT code", "energy_above_hull_meV_per_atom": 0, "magnetic_order": "none"}, "run_times": {"this_property": ["Our DFT code, r²SCAN single point with Bader charges (16 atoms, 144 k-points): 71 s on 4 vCPUs (Intel Xeon)."]}}